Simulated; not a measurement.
{"formula": "K3Zn2SnF9", "space_group": "P-3m1", "property": "Bader charges", "method": {"name": "r²SCAN, with Bader's analysis of the density", "program": "our DFT code", "known_error": "In our tests on over 100 crystals, our DFT code's and VASP's mean charges of an element differed by 0.01 e in the median, and by about 0.3 e at most, in perchlorates, where our DFT code's match a calculation with all the electrons."}, "notes": ["A Bader charge is not an oxidation state: in a salt it's usually smaller, and in an alloy it also counts how the atoms share the space.", "Our own script averages the atoms' charges, and gives any maximum of the density on a bond between two like atoms of a non-metal or metalloid to those atoms.", "The values leave out spin–orbit coupling.", "The remaining notes are on the crystal's structure and ground state.", "The gap of a halide in r²SCAN is typically 25 to 35% too narrow, by our tests."], "structure": {"cell": {"a": 5.868, "c": 7.725}, "sites": [["K", "1a", 0, 0, 0], ["K", "2d", "1/3", "2/3", 0.2856], ["Zn", "2d", "1/3", "2/3", 0.8482], ["Sn", "1b", 0, 0, 0.5], ["F", "3e", 0.5, 0, 0], ["F", "6i", 0.1716, 0.8284, 0.7005]], "relaxed_in": "r²SCAN", "starting_structure": "a calculated one from the Alexandria database"}, "values": {"mean_charges_e": {"K": 0.9, "Zn": 1.5, "Sn": 1.67, "F": -0.82}, "mean_basin_volumes_Å3": {"K": 19.5, "Zn": 8.4, "Sn": 19.1, "F": 15.1}}, "ground_state": {"method": "r²SCAN", "program": "our DFT code", "energy_above_hull_meV_per_atom": 78, "magnetic_order": "none"}, "run_times": {"this_property": ["Our DFT code, r²SCAN single point with Bader charges (15 atoms, 240 k-points): 23 s on 4 vCPUs (Intel Xeon)."]}}